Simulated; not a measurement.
{"formula": "Ba2Cd2As3", "space_group": "C2/m", "property": "band gap", "method": {"name": "HSE06, without phonons or spin–orbit coupling, but for the values that name the coupling", "program": "dft"}, "notes": ["HSE06's band edges were sought on its k-mesh, at points where the ground state's bands lie at or near their edges, and where its own levels pointed to a narrower gap. So a place that symmetry doesn't fix is usually taken from those bands, and is only rough.", "Coordinates of k are in the reciprocal axes of the conventional cell."], "structure": {"cell": {"a": 17.216, "b": 4.56, "c": 12.747, "beta": 126.73}, "sites": [["Ba", "4i", 0.1077, 0, 0.4521], ["Ba", "4i", 0.2314, 0, 0.8318], ["Cd", "4i", 0.0893, 0, 0.1512], ["Cd", "4i", 0.4584, 0, 0.1855], ["As", "4i", 0.1156, 0, 0.9607], ["As", "4i", 0.3482, 0, 0.7005], ["As", "4i", 0.4278, 0, 0.383]], "relaxed_in": "r²SCAN+rVV10", "starting_structure": "a measured one from the Crystallography Open Database"}, "values": {"band_gap_eV": 0.66, "gap_type": "indirect, but nearly direct", "valence_top_at": "near k = (0.57, 0, 0.11)", "conduction_bottom_at": "zone-boundary point k = (1, 0, 0)", "least_direct_gap_eV": 0.68, "least_direct_gap_at": "zone-boundary point k = (1, 0, 0)", "band_gap_with_spin_orbit_eV": 0.65}, "ground_state": {"method": "r²SCAN+rVV10", "program": "dft", "energy_above_hull_meV_per_atom": 0, "band_gap_eV": 0.33, "magnetic_order": "none"}, "notes_on_the_results": {"notes": ["At their nearest, the two edges' k-points lie 0.16 Å⁻¹ apart.", "The gap with spin–orbit coupling is HSE06's, less the 0.01 eV that the coupling takes from the gap in r²SCAN on this structure."], "on_the_method": {"known_error": "In our tests on 27 semiconductors to which it gave under 1 eV, HSE06 missed the measured gap by 0.2 eV on average."}}, "run_times": {"this_property": ["HSE06 single point with band energies (14 atoms, 48 k-points, bands at 4 k-points): 42 s on 32 vCPUs (AMD EPYC).", "r²SCAN single point (14 atoms, 30 k-points): 15 s on 4 vCPUs (AMD EPYC).", "r²SCAN single point (14 atoms, 108 k-points): 13 s on 16 vCPUs (AMD EPYC).", "r²SCAN single point with band energies, 2 runs (14 atoms, 81 k-points): 9 s (bands at 31 k-points) and 19 s (bands at 115 k-points) on 16 vCPUs (AMD EPYC).", "r²SCAN+SOC single point with band energies (14 atoms, 40 k-points, with a search for the band edges over many further k-points): 33 s on 16 vCPUs (AMD EPYC).", "Together these used 43 vCPU-minutes.", "Of these, the runs added for a study of the band edges with spin–orbit coupling (methods run: r²SCAN, r²SCAN+SOC) used 21 vCPU-minutes.", "A calculation may also rest on runs that weren't added for it."]}}